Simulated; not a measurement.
{"formula": "Tl2NpBr2Cl4", "space_group": "C2/m", "property": "magnetic ground state among collinear orders", "method": {"name": "r²SCAN+U (U = 1 eV on Np)", "program": "dft", "known_error": "Our tests don't give its error for the magnetic order of a compound of Np or Pu, and it can choose the wrong order, or give one to a crystal that really has none."}, "notes": ["The moments are spins alone, and a site's is that within a sphere whose radius is about 0.4 of its atom's shortest bond.", "The values with spin–orbit coupling rest on a further run, with no atom moved and the spins started along c. All the others leave it out. A small change in an actinide's spin doesn't show that the coupling matters little.", "The moments on neptunium are the spins alone, without the orbital moment, which opposes the spin and is usually as large or larger. The real moments on neptunium, and their order, may be quite different, or they may vanish."], "caution": "Some of these results are doubtful; see the notes after them.", "structure": {"cell": {"a": 13.158, "b": 7.262, "c": 7.632, "beta": 125.65}, "sites": [["Tl", "4i", 0.2411, 0, 0.7691], ["Np", "2a", 0, 0, 0], ["Br", "4i", 0.252, 0, 0.3397], ["Cl", "8j", 0.0468, 0.2498, 0.8101]], "relaxed_in": "r²SCAN+U (U = 1 eV on Np)", "starting_structure": "a calculated one from the Alexandria database"}, "values": {"magnetic_order": "ferromagnetic", "kind_of_order_is_decided_in_this_method": false, "net_moment_μB_per_formula_unit": 3.0, "magnetisation_T": 0.12, "site_moments_μB": {"Np": 2.89}, "with_spin_orbit": {"sizes_of_spin_moments_μB": {"Np": 2.74}, "net_spin_moment_μB_per_formula_unit": 2.88}, "without_it_on_the_same_k_points": {"sizes_of_spin_moments_μB": {"Np": 2.89}, "net_spin_moment_μB_per_formula_unit": 3.0}, "list_of_orders": [{"order": "spins opposed in all of the Np–Np pairs at 7.26 Å, half at 7.50 Å and half at 7.51 Å", "energy_meV_per_magnetic_atom": -0.9}, {"order": "spins opposed in none of the Np–Np pairs at 7.26 Å, none at 7.50 Å and all at 7.51 Å", "energy_meV_per_magnetic_atom": -0.8}, {"order": "spins opposed in none of the Np–Np pairs at 7.26 Å, all at 7.50 Å and all at 7.51 Å", "energy_meV_per_magnetic_atom": -0.8}, {"order": "spins opposed in none of the Np–Np pairs at 7.26 Å, all at 7.50 Å and none at 7.51 Å", "energy_meV_per_magnetic_atom": -0.6}, {"order": "parallel spins", "energy_meV_per_magnetic_atom": 0}]}, "ground_state": {"method": "r²SCAN+U", "program": "dft", "energy_above_hull_meV_per_atom": 8}, "notes_on_the_results": {"notes": ["By their coarse meshes of k-points, the list's energies can be several meV off.", "The magnetic order is undecided, since the lowest states are too close to rank with confidence. One of them has opposed spins and no net moment, and the values are for another. The spins lie 7.3 Å or more apart and hardly couple, so they would be paramagnetic at all but the lowest temperatures.", "This is the lowest state found from ten collinear starts. The list's distances and energies, per Np, are from rougher runs with fewer k-points, on the structure relaxed from parallel spins. With the full k-points, and relaxed only where that promised a gain, the best other state lies within 0.1 meV per Np of it. The gap depends on the order: in r²SCAN+U and on the same k-points, another state, with opposed spins and no net moment, has a gap that is 0.12 eV wider. The list leaves out the state without moments, which lies at +2793.", "The electrons with a U may settle in several states, and this is the lowest that a search found in this cell."]}}